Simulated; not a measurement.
{"material": "amorphous La₀.₇Al₀.₃O₁.₅ on SiGe₃", "family": "amorphous insulators on silicon, germanium and other cubic channels", "design": {"channel": "SiGe3", "host": "La", "guest": "Al", "share": 0.3, "nitrogen": 0}, "what": "one periodic stack of amorphous La₀.₇Al₀.₃O₁.₅ and SiGe₃(001), with two interfaces", "formula": "Al14La32Ge64O85Si24", "method": "A stack is periodic, with two abrupt interfaces on SiGe₃(001), and has no native oxide, interlayer, hydrogen or fixed charge. The insulator has just enough extra anions to take the electrons of the faces' cut bonds. The channel is an unstrained, ordered cell of eight atoms, and not a random alloy. The insulator was melted and quenched between the faces by the learned potential PET-MAD, with every mass set to 25 u, under restraints that keep the channel whole, its back bonds free of anions, the anions apart and the film unpolarised. Then r²SCAN relaxed it for up to about eight steps at one k-point, with the channel's inner planes held, and lined up the two sides by the potentials at their atoms. The insulator's edges are medians over 6 cells of the glass alone, which PET-MAD quenched and r²SCAN relaxed. They are from PBE0 with 1/ε∞ of exact exchange, in one snapshot of PET-MAD's zero-point and 300 K vibrations. The channel's edges are HSE06's at r²SCAN's lattice, with the valence edge raised as spin–orbit coupling raises r²SCAN's. The code is our DFT code, but for the channel's lattice and spin–orbit shift and the glass's ε∞, which are VASP's.", "check_against_measurements": {"summary": "This method failed its check, against internal photoemission from one group on 12 channels and photoemission from seven groups on silicon. Between channels, a change in the insulator's conduction edge over the channel's valence edge was 0.68 eV off (root mean square), where 0.5 was allowed and predicting no change gives 0.70. A change of insulator was 0.69 eV off for electrons, against 0.64, and 0.87 for holes, against 0.92. Without silica, both were about twice as far off as predicting no change. Against internal photoemission, the conduction edges of insulators other than silica lay 0.5 eV too low on silicon, on average, and 0.5 eV too high on germanium. Barriers for holes were 0.7 eV too high on average, and Al₂O₃'s and HfO₂'s on silicon 0.9 to 2.3 eV too high. Nine of the alloy channels weren't compared, SiGe among them. The channel's gap, which the barrier for electrons subtracts, is unchecked, as are the density, the permittivity and the bonds.", "properties": {}}, "caveats": ["The potential feels no long-range field, and it sets where the ions near the interface end up, and so the interface's dipole. Melting eight pairs again in r²SCAN moved their mean barriers by up to 0.7 eV, and the standard errors leave that out.", "A stack has a gap if r²SCAN gives it over 0.3 eV at its one k-point. The others are averaged in, and the mean is unsound if they are the majority.", "By our own rule, a cell is partly crystallised if its cations' strongest Bragg peak is over half a perfect crystal's. Glassy ones have 0.15 to 0.4 of it, and some lie between.", "The hybrid's gaps of these glasses can miss those of real films by about 2 eV either way. Silica's is 9.9 eV against a measured 8.9 (Afanas'ev and Stesmans, 2000)."], "this_stack": {"electron_barrier_ev": 2.685, "hole_barrier_ev": 2.003, "r2scan_gap_at_one_k_point_ev": 0.319}, "mean_of_all_stacks": {"electron_barrier_ev": 2.613, "hole_barrier_ev": 2.075, "percent_with_a_gap": 80.0}, "partly_crystallised": false, "strongest_bragg_peak_of_the_cations": 0.226, "mean_atom_of_the_channel_faces": {"bonds_to_insulator_anions": 1.938, "bonds_to_insulator_cations": 0.0, "bonds_along_the_face": 0.0, "share_with_under_four_bonds": 0.062}, "largest_force_left_ev_angstrom": 0.333, "quench_ps": 13.8, "structure_from_learned_potential": {"lattice_angstrom": [[11.229, 0.0, 0.0], [0.0, 11.229, 0.0], [0.0, 0.0, 33.032]], "sites_fractional": [["Ge", 0.0368, 0.0138, 0.4268], ["Ge", 0.2523, 0.2329, 0.4234], ["Ge", 0.9958, 0.4855, 0.4235], ["Ge", 0.3073, 0.7664, 0.4262], ["Ge", 0.5076, 0.9927, 0.4213], ["Ge", 0.7838, 0.2636, 0.427], ["Ge", 0.5384, 0.5136, 0.4209], ["Ge", 0.7312, 0.7421, 0.4299], ["Ge", 0.3841, 0.1231, 0.3792], ["Ge", 0.392, 0.6216, 0.3798], ["Ge", 0.887, 0.1179, 0.3837], ["Ge", 0.8738, 0.6286, 0.3858], ["Si", 0.1393, 0.3783, 0.3829], ["Si", 0.1459, 0.8717, 0.3859], ["Si", 0.6492, 0.3754, 0.3813], ["Si", 0.6368, 0.8733, 0.3806], ["Si", 0.253, 0.9983, 0.3403], ["Si", 0.2544, 0.5028, 0.3406], ["Si", 0.7549, 0.0019, 0.341], ["Si", 0.7578, 0.5053, 0.34], ["Ge", 0.0073, 0.2541, 0.3414], ["Ge", 0.0065, 0.7547, 0.3438], ["Ge", 0.5097, 0.2576, 0.3407], ["Ge", 0.5079, 0.756, 0.3385], ["Ge", 0.1264, 0.1236, 0.2974], ["Ge", 0.3736, 0.3764, 0.2974], ["Ge", 0.1264, 0.6236, 0.2974], ["Ge", 0.3736, 0.8764, 0.2974], ["Ge", 0.6264, 0.1236, 0.2974], ["Ge", 0.8736, 0.3764, 0.2974], ["Ge", 0.6264, 0.6236, 0.2974], ["Ge", 0.8736, 0.8764, 0.2974], ["Ge", 0.0014, 0.9986, 0.254], ["Ge", 0.2486, 0.2514, 0.254], ["Ge", 0.0014, 0.4986, 0.254], ["Ge", 0.2486, 0.7514, 0.254], ["Ge", 0.5014, 0.9986, 0.254], ["Ge", 0.7486, 0.2514, 0.254], ["Ge", 0.5014, 0.4986, 0.254], ["Ge", 0.7486, 0.7514, 0.254], ["Ge", 0.3736, 0.1236, 0.2115], ["Ge", 0.3736, 0.6236, 0.2115], ["Ge", 0.8736, 0.1236, 0.2115], ["Ge", 0.8736, 0.6236, 0.2115], ["Si", 0.1264, 0.3764, 0.2115], ["Si", 0.1264, 0.8764, 0.2115], ["Si", 0.6264, 0.3764, 0.2115], ["Si", 0.6264, 0.8764, 0.2115], ["Si", 0.2486, 0.9986, 0.17], ["Si", 0.2486, 0.4986, 0.17], ["Si", 0.7486, 0.9986, 0.17], ["Si", 0.7486, 0.4986, 0.17], ["Ge", 0.0014, 0.2514, 0.17], ["Ge", 0.0014, 0.7514, 0.17], ["Ge", 0.5014, 0.2514, 0.17], ["Ge", 0.5014, 0.7514, 0.17], ["Ge", 0.1264, 0.1236, 0.1275], ["Ge", 0.3736, 0.3764, 0.1275], ["Ge", 0.1264, 0.6236, 0.1275], ["Ge", 0.3736, 0.8764, 0.1275], ["Ge", 0.6264, 0.1236, 0.1275], ["Ge", 0.8736, 0.3764, 0.1275], ["Ge", 0.6264, 0.6236, 0.1275], ["Ge", 0.8736, 0.8764, 0.1275], ["Ge", 0.0064, 0.9979, 0.0837], ["Ge", 0.2497, 0.2493, 0.0823], ["Ge", 0.0017, 0.5006, 0.0832], ["Ge", 0.2519, 0.746, 0.0843], ["Ge", 0.4991, 0.0067, 0.0826], ["Ge", 0.7551, 0.243, 0.0843], ["Ge", 0.5083, 0.4946, 0.0839], ["Ge", 0.7429, 0.7549, 0.0847], ["Ge", 0.3673, 0.1206, 0.0361], ["Ge", 0.383, 0.6228, 0.0427], ["Ge", 0.8898, 0.1288, 0.0401], ["Ge", 0.8578, 0.6184, 0.0438], ["Si", 0.1339, 0.3819, 0.0408], ["Si", 0.1311, 0.8717, 0.0425], ["Si", 0.6343, 0.3661, 0.0429], ["Si", 0.6391, 0.8956, 0.0423], ["Si", 0.2659, 0.9663, 0.9958], ["Si", 0.2865, 0.4787, 0.0], ["Si", 0.7928, 0.9828, 0.9976], ["Si", 0.7645, 0.4746, 0.9996], ["Ge", 0.0069, 0.2672, 0.9955], ["Ge", 0.9797, 0.7542, 0.0068], ["Ge", 0.4946, 0.2615, 0.9973], ["Ge", 0.4967, 0.7779, 0.0064], ["O", 0.6627, 0.2749, 0.6126], ["O", 0.4231, 0.6851, 0.6896], ["O", 0.949, 0.1506, 0.5413], ["La", 0.5095, 0.3614, 0.6655], ["O", 0.4579, 0.9303, 0.8755], ["La", 0.4808, 0.5613, 0.9255], ["O", 0.9878, 0.7546, 0.6927], ["O", 0.9271, 0.2242, 0.9028], ["La", 0.7669, 0.6445, 0.6683], ["O", 0.9905, 0.8915, 0.769], ["La", 0.2109, 0.4237, 0.5892], ["O", 0.1357, 0.7889, 0.6227], ["O", 0.7571, 0.787, 0.6114], ["O", 0.9417, 0.3846, 0.7067], ["O", 0.9604, 0.1216, 0.8247], ["O", 0.4848, 0.4364, 0.4632], ["O", 0.3734, 0.8694, 0.9885], ["La", 0.5533, 0.1355, 0.8734], ["O", 0.0088, 0.7926, 0.5517], ["La", 0.4442, 0.9037, 0.5197], ["La", 0.5467, 0.1048, 0.6038], ["La", 0.5921, 0.4031, 0.8176], ["La", 0.3869, 0.6528, 0.7635], ["La", 0.9678, 0.3574, 0.5189], ["O", 0.8191, 0.423, 0.564], ["O", 0.188, 0.4108, 0.8692], ["O", 0.0696, 0.6496, 0.8801], ["O", 0.0732, 0.3513, 0.7921], ["Al", 0.0681, 0.6826, 0.653], ["Al", 0.0646, 0.8568, 0.7233], ["O", 0.1332, 0.1373, 0.4418], ["La", 0.2143, 0.1081, 0.6619], ["O", 0.3946, 0.8946, 0.4428], ["O", 0.318, 0.7799, 0.8255], ["O", 0.1594, 0.2913, 0.5367], ["La", 0.0994, 0.7533, 0.8121], ["O", 0.895, 0.6643, 0.8178], ["O", 0.5186, 0.9, 0.6146], ["O", 0.6479, 0.0609, 0.671], ["O", 0.8827, 0.1125, 0.6263], ["O", 0.1845, 0.5685, 0.7865], ["Al", 0.332, 0.3389, 0.8628], ["O", 0.8818, 0.8707, 0.9869], ["O", 0.3933, 0.2075, 0.6377], ["O", 0.1751, 0.5774, 0.6697], ["O", 0.1045, 0.9019, 0.8696], ["O", 0.8985, 0.3674, 0.4438], ["La", 0.151, 0.6686, 0.5144], ["La", 0.8064, 0.0092, 0.5039], ["O", 0.8847, 0.394, 0.9855], ["O", 0.3524, 0.4624, 0.714], ["O", 0.0637, 0.2634, 0.6173], ["O", 0.7753, 0.561, 0.7315], ["O", 0.2977, 0.5562, 0.5447], ["La", 0.6681, 0.8421, 0.9089], ["O", 0.9459, 0.5968, 0.6328], ["O", 0.242, 0.876, 0.5411], ["O", 0.848, 0.7776, 0.892], ["La", 0.8787, 0.6434, 0.5702], ["O", 0.3763, 0.4834, 0.6306], ["O", 0.5627, 0.0369, 0.4692], ["La", 0.8419, 0.9645, 0.6725], ["Al", 0.1834, 0.438, 0.8156], ["O", 0.892, 0.4968, 0.8869], ["Al", 0.8063, 0.4067, 0.7338], ["O", 0.3352, 0.1888, 0.8745], ["O", 0.0018, 0.9775, 0.4765], ["O", 0.3245, 0.2332, 0.4705], ["O", 0.5185, 0.2121, 0.8121], ["Al", 0.6805, 0.1709, 0.7091], ["O", 0.049, 0.524, 0.5554], ["O", 0.7396, 0.2134, 0.4755], ["O", 0.7537, 0.0401, 0.9555], ["La", 0.271, 0.0088, 0.8539], ["La", 0.9203, 0.019, 0.8818], ["Al", 0.4244, 0.7764, 0.8647], ["La", 0.1915, 0.1064, 0.5181], ["O", 0.6745, 0.5084, 0.6239], ["O", 0.0549, 0.9959, 0.6975], ["O", 0.2473, 0.5376, 0.9577], ["O", 0.7743, 0.821, 0.4723], ["O", 0.3224, 0.699, 0.4743], ["O", 0.4146, 0.1004, 0.5395], ["La", 0.7359, 0.713, 0.7761], ["La", 0.3719, 0.2102, 0.7605], ["O", 0.5533, 0.2221, 0.9502], ["O", 0.0331, 0.6712, 0.9657], ["O", 0.8193, 0.1094, 0.7252], ["O", 0.5647, 0.7465, 0.5477], ["O", 0.685, 0.487, 0.9595], ["La", 0.1705, 0.7783, 0.9252], ["La", 0.4793, 0.5734, 0.5204], ["O", 0.3282, 0.3732, 0.8086], ["O", 0.6637, 0.9718, 0.5539], ["O", 0.452, 0.8504, 0.7551], ["O", 0.5671, 0.7293, 0.9624], ["Al", 0.124, 0.8714, 0.5786], ["O", 0.7006, 0.3003, 0.8688], ["La", 0.514, 0.8769, 0.6871], ["O", 0.6216, 0.6315, 0.4471], ["Al", 0.6724, 0.4049, 0.5828], ["O", 0.3471, 0.7088, 0.9056], ["O", 0.7221, 0.3233, 0.6961], ["O", 0.1135, 0.0276, 0.5897], ["Al", 0.9993, 0.1353, 0.5917], ["O", 0.3956, 0.3886, 0.9863], ["O", 0.7107, 0.8084, 0.7077], ["Al", 0.3144, 0.9252, 0.7498], ["La", 0.1326, 0.4292, 0.7254], ["La", 0.5172, 0.2426, 0.4956], ["O", 0.2678, 0.0358, 0.7846], ["O", 0.7788, 0.3615, 0.7835], ["Al", 0.6338, 0.8404, 0.584], ["O", 0.1985, 0.984, 0.9539], ["O", 0.5617, 0.3948, 0.5455], ["O", 0.5602, 0.6978, 0.8721], ["O", 0.5735, 0.597, 0.7861], ["Al", 0.3334, 0.5686, 0.6724], ["La", 0.008, 0.1136, 0.7586], ["La", 0.8674, 0.3241, 0.6411], ["O", 0.0449, 0.5338, 0.4708], ["O", 0.1835, 0.2274, 0.7184], ["Al", 0.9096, 0.6479, 0.8708], ["O", 0.2049, 0.8127, 0.7431], ["La", 0.7586, 0.2758, 0.9344], ["La", 0.0615, 0.4761, 0.9243], ["O", 0.3421, 0.0064, 0.7044], ["La", 0.9061, 0.3221, 0.8386], ["O", 0.7198, 0.011, 0.8716], ["O", 0.4604, 0.4135, 0.8783], ["O", 0.5364, 0.2185, 0.7233]]}, "structure_after_r2scan": {"lattice_angstrom": [[11.229, 0.0, 0.0], [0.0, 11.229, 0.0], [0.0, 0.0, 33.032]], "sites_fractional": [["Ge", 0.0248, 0.0172, 0.4234], ["Ge", 0.2398, 0.2339, 0.4213], ["Ge", 0.9835, 0.4861, 0.4204], ["Ge", 0.2908, 0.7685, 0.4227], ["Ge", 0.4925, 0.9951, 0.4198], ["Ge", 0.7708, 0.2652, 0.4253], ["Ge", 0.5274, 0.5162, 0.4198], ["Ge", 0.7227, 0.7404, 0.4306], ["Ge", 0.3747, 0.1259, 0.3778], ["Ge", 0.3833, 0.6235, 0.3788], ["Ge", 0.8759, 0.1208, 0.3824], ["Ge", 0.8635, 0.6293, 0.3842], ["Si", 0.1308, 0.38, 0.382], ["Si", 0.1345, 0.8737, 0.384], ["Si", 0.6388, 0.3779, 0.3808], ["Si", 0.6305, 0.8763, 0.3821], ["Si", 0.2491, 0.9967, 0.3392], ["Si", 0.2509, 0.5009, 0.3397], ["Si", 0.7505, 0.9992, 0.3402], ["Si", 0.7528, 0.5026, 0.339], ["Ge", 0.0034, 0.2522, 0.3406], ["Ge", 0.0012, 0.7519, 0.3423], ["Ge", 0.5059, 0.256, 0.3397], ["Ge", 0.5065, 0.7553, 0.3386], ["Ge", 0.1264, 0.1236, 0.2974], ["Ge", 0.3736, 0.3764, 0.2974], ["Ge", 0.1264, 0.6236, 0.2974], ["Ge", 0.3736, 0.8764, 0.2974], ["Ge", 0.6264, 0.1236, 0.2974], ["Ge", 0.8736, 0.3764, 0.2974], ["Ge", 0.6264, 0.6236, 0.2974], ["Ge", 0.8736, 0.8764, 0.2974], ["Ge", 0.0014, 0.9986, 0.254], ["Ge", 0.2486, 0.2514, 0.254], ["Ge", 0.0014, 0.4986, 0.254], ["Ge", 0.2486, 0.7514, 0.254], ["Ge", 0.5014, 0.9986, 0.254], ["Ge", 0.7486, 0.2514, 0.254], ["Ge", 0.5014, 0.4986, 0.254], ["Ge", 0.7486, 0.7514, 0.254], ["Ge", 0.3736, 0.1236, 0.2115], ["Ge", 0.3736, 0.6236, 0.2115], ["Ge", 0.8736, 0.1236, 0.2115], ["Ge", 0.8736, 0.6236, 0.2115], ["Si", 0.1264, 0.3764, 0.2115], ["Si", 0.1264, 0.8764, 0.2115], ["Si", 0.6264, 0.3764, 0.2115], ["Si", 0.6264, 0.8764, 0.2115], ["Si", 0.2486, 0.9986, 0.17], ["Si", 0.2486, 0.4986, 0.17], ["Si", 0.7486, 0.9986, 0.17], ["Si", 0.7486, 0.4986, 0.17], ["Ge", 0.0014, 0.2514, 0.17], ["Ge", 0.0014, 0.7514, 0.17], ["Ge", 0.5014, 0.2514, 0.17], ["Ge", 0.5014, 0.7514, 0.17], ["Ge", 0.1264, 0.1236, 0.1275], ["Ge", 0.3736, 0.3764, 0.1275], ["Ge", 0.1264, 0.6236, 0.1275], ["Ge", 0.3736, 0.8764, 0.1275], ["Ge", 0.6264, 0.1236, 0.1275], ["Ge", 0.8736, 0.3764, 0.1275], ["Ge", 0.6264, 0.6236, 0.1275], ["Ge", 0.8736, 0.8764, 0.1275], ["Ge", 0.0041, 0.998, 0.0835], ["Ge", 0.2514, 0.2463, 0.0827], ["Ge", 0.0002, 0.4989, 0.0844], ["Ge", 0.2498, 0.7469, 0.0847], ["Ge", 0.4994, 0.0046, 0.0818], ["Ge", 0.7497, 0.2474, 0.0848], ["Ge", 0.5014, 0.4983, 0.0842], ["Ge", 0.7431, 0.7537, 0.0861], ["Ge", 0.3656, 0.1188, 0.0352], ["Ge", 0.3702, 0.6184, 0.0411], ["Ge", 0.8643, 0.1104, 0.04], ["Ge", 0.8589, 0.6179, 0.0462], ["Si", 0.1334, 0.3801, 0.0415], ["Si", 0.1288, 0.8698, 0.0428], ["Si", 0.6246, 0.3683, 0.0441], ["Si", 0.6306, 0.8788, 0.0417], ["Si", 0.2604, 0.9643, 0.9962], ["Si", 0.2753, 0.4736, 0.9973], ["Si", 0.7751, 0.9593, 0.9956], ["Si", 0.7562, 0.4801, 0.0049], ["Ge", 0.9704, 0.2765, 0.0105], ["Ge", 0.9803, 0.749, 0.0086], ["Ge", 0.4903, 0.2644, 0.9974], ["Ge", 0.4848, 0.7679, 0.0035], ["O", 0.6212, 0.2885, 0.6084], ["O", 0.375, 0.7047, 0.6868], ["O", 0.925, 0.1582, 0.5384], ["La", 0.4705, 0.3825, 0.6632], ["O", 0.4041, 0.9483, 0.8752], ["La", 0.4284, 0.5747, 0.9159], ["O", 0.9448, 0.7715, 0.6856], ["O", 0.9056, 0.2559, 0.908], ["La", 0.7316, 0.6606, 0.6645], ["O", 0.9405, 0.8977, 0.765], ["La", 0.1639, 0.4545, 0.588], ["O", 0.0978, 0.797, 0.6148], ["O", 0.7196, 0.7984, 0.6076], ["O", 0.9011, 0.4098, 0.6994], ["O", 0.9188, 0.1466, 0.8243], ["O", 0.4672, 0.4422, 0.4614], ["O", 0.3744, 0.8774, 0.9892], ["La", 0.5057, 0.149, 0.8763], ["O", 0.9587, 0.8318, 0.5472], ["La", 0.4129, 0.9196, 0.5175], ["La", 0.5083, 0.1177, 0.604], ["La", 0.5455, 0.3865, 0.8044], ["La", 0.3409, 0.6604, 0.7602], ["La", 0.9324, 0.372, 0.5171], ["O", 0.7764, 0.4381, 0.5607], ["O", 0.1516, 0.4267, 0.8632], ["O", 0.0203, 0.6578, 0.8775], ["O", 0.0303, 0.365, 0.7865], ["Al", 0.0256, 0.6978, 0.6464], ["Al", 0.0177, 0.8673, 0.7195], ["O", 0.1229, 0.1367, 0.4396], ["La", 0.1734, 0.1221, 0.6595], ["O", 0.3802, 0.8934, 0.4391], ["O", 0.2566, 0.8057, 0.8255], ["O", 0.1262, 0.3164, 0.534], ["La", 0.0482, 0.7662, 0.8092], ["O", 0.8471, 0.6584, 0.8156], ["O", 0.4843, 0.9118, 0.6143], ["O", 0.6004, 0.0825, 0.6732], ["O", 0.8455, 0.1243, 0.6229], ["O", 0.1427, 0.5818, 0.7828], ["Al", 0.2928, 0.3456, 0.8567], ["O", 0.8874, 0.8696, 0.9892], ["O", 0.3571, 0.2194, 0.6401], ["O", 0.1321, 0.5901, 0.6623], ["O", 0.0464, 0.926, 0.8684], ["O", 0.8874, 0.368, 0.4409], ["La", 0.1106, 0.6923, 0.5099], ["La", 0.8025, 0.9953, 0.5094], ["O", 0.8729, 0.3903, 0.9898], ["O", 0.3076, 0.4824, 0.7093], ["O", 0.022, 0.2847, 0.6126], ["O", 0.7314, 0.5724, 0.7276], ["O", 0.2518, 0.5832, 0.5428], ["La", 0.6207, 0.8525, 0.9043], ["O", 0.905, 0.6121, 0.6262], ["O", 0.2018, 0.8994, 0.5363], ["O", 0.7974, 0.7799, 0.8891], ["La", 0.8348, 0.6646, 0.5641], ["O", 0.3379, 0.5016, 0.6268], ["O", 0.5353, 0.045, 0.4678], ["La", 0.798, 0.9831, 0.6723], ["Al", 0.1435, 0.4482, 0.8097], ["O", 0.8442, 0.5024, 0.8878], ["Al", 0.7681, 0.421, 0.7276], ["O", 0.2821, 0.2049, 0.8773], ["O", 0.9813, 0.9765, 0.4716], ["O", 0.3087, 0.2412, 0.4685], ["O", 0.4507, 0.202, 0.8136], ["Al", 0.6419, 0.1924, 0.7099], ["O", 0.0037, 0.55, 0.5493], ["O", 0.7209, 0.2198, 0.4732], ["O", 0.7278, 0.0039, 0.9533], ["La", 0.2206, 0.0313, 0.8507], ["La", 0.8708, 0.0479, 0.8818], ["Al", 0.3673, 0.7975, 0.863], ["La", 0.1706, 0.1313, 0.5179], ["O", 0.6307, 0.5202, 0.6226], ["O", 0.013, 0.009, 0.6954], ["O", 0.2281, 0.5175, 0.9542], ["O", 0.7684, 0.8046, 0.4756], ["O", 0.2902, 0.7053, 0.4713], ["O", 0.3853, 0.116, 0.5385], ["La", 0.6862, 0.7136, 0.7738], ["La", 0.3253, 0.2087, 0.7549], ["O", 0.5476, 0.2348, 0.9494], ["O", 0.0213, 0.6684, 0.9653], ["O", 0.7815, 0.1287, 0.7239], ["O", 0.524, 0.7583, 0.5454], ["O", 0.6873, 0.5109, 0.9644], ["La", 0.1153, 0.8039, 0.9205], ["La", 0.4344, 0.5852, 0.5182], ["O", 0.2825, 0.3748, 0.8022], ["O", 0.6268, 0.9801, 0.5513], ["O", 0.4009, 0.8606, 0.7551], ["O", 0.5351, 0.7216, 0.9565], ["Al", 0.0852, 0.893, 0.5743], ["O", 0.6645, 0.3098, 0.8598], ["La", 0.4716, 0.8904, 0.6873], ["O", 0.6097, 0.633, 0.4457], ["Al", 0.6302, 0.422, 0.5804], ["O", 0.2919, 0.7238, 0.9038], ["O", 0.6825, 0.3384, 0.6911], ["O", 0.0836, 0.0462, 0.5904], ["Al", 0.9653, 0.1501, 0.59], ["O", 0.3876, 0.3871, 0.9872], ["O", 0.6671, 0.8216, 0.7059], ["Al", 0.2627, 0.9327, 0.7485], ["La", 0.092, 0.4451, 0.7199], ["La", 0.5021, 0.2511, 0.4948], ["O", 0.2022, 0.045, 0.7809], ["O", 0.7433, 0.3668, 0.7762], ["Al", 0.594, 0.8519, 0.582], ["O", 0.1869, 0.9861, 0.9558], ["O", 0.5199, 0.4118, 0.5434], ["O", 0.5002, 0.7138, 0.8665], ["O", 0.524, 0.5911, 0.7814], ["Al", 0.2904, 0.5879, 0.6678], ["La", 0.9712, 0.1251, 0.7573], ["La", 0.8256, 0.3408, 0.636], ["O", 0.0254, 0.5433, 0.4669], ["O", 0.1385, 0.2425, 0.7147], ["Al", 0.8609, 0.6518, 0.8689], ["O", 0.1562, 0.8199, 0.7394], ["La", 0.7291, 0.3356, 0.9245], ["La", 0.0346, 0.4854, 0.9191], ["O", 0.2996, 0.0229, 0.7054], ["La", 0.8672, 0.3462, 0.8316], ["O", 0.6733, 0.027, 0.8712], ["O", 0.4237, 0.4183, 0.8711], ["O", 0.5091, 0.2536, 0.731]]}, "definitions": "The barrier for holes is the channel's valence edge less the insulator's, and that for electrons is the insulator's conduction edge less the channel's. By our own rule, the glass's valence edge passes over one filled level for every 20 anions, which in oxides usually puts it 0.2 to 0.7 eV under the highest, and with nitrogen can put it further. Its conduction edge passes over up to as many empty levels that are spread over fewer than ten atoms.", "run_times": ["r²SCAN and HSE06 on the channel's crystal in our DFT code (8 atoms): 227 s on 16 vCPUs (AMD EPYC).", "melt, quench and vibrations of the glass with PET-MAD, 6 runs (100 atoms): 1,392 to 1,941 s each on 4 vCPUs (AMD EPYC).", "r²SCAN relaxation of the glass in our DFT code, 6 runs (100 atoms): 110 to 1,092 s each on 16 vCPUs (AMD EPYC, Intel Xeon).", "levels of the glass in our DFT code, once with HSE06 and twice with dielectric-dependent PBE0, 6 runs (100 atoms): 223 to 820 s each on 16 vCPUs (AMD EPYC, Intel Xeon).", "melt and quench of the insulator on the channel with PET-MAD, 10 runs (219 atoms): 623 to 1,328 s each on 16 vCPUs (AMD EPYC, Intel Xeon).", "r²SCAN relaxation of the stack in our DFT code, 10 runs (219 atoms): 292 to 923 s each on 16 vCPUs (AMD EPYC, Intel Xeon)."]}